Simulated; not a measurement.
{"formula": "Y6RhTe2", "space_group": "Pnma", "property": "surface energy and work function", "of": {"face": "(1 0 0)", "termination": "YTe, with Y at 1.83 Å beneath it as cut"}, "method": {"name": "r²SCAN+rVV10 on a slab", "program": "dft", "known_error": "In our r²SCAN tests on four faces of Fe and Ni, work functions were 0.25 to 1.0 eV too low, and Fe's mean surface energy matched measurement; other magnets' are untested."}, "notes": ["The slab was started in the crystal's magnetic order, and no other was tried at the face.", "The surface stress is rough: in our test on one face of a metal, it went from 0.8 to 1.9 N/m with the mesh and the thickness.", "The cut breaks 17.4 Y–Te (3.05 to 3.31 Å) and 8.7 Y–Y (3.89 Å) bonds per nm², for the two new faces together.", "The slab is bare and stoichiometric. A learned potential (PET-OMat) chose its cut and starting positions, from which r²SCAN+rVV10 relaxed it. A reconstruction may have been missed, and no other thickness was tried.", "The values leave out spin–orbit coupling."], "caution": "The crystal's structure or ground state is in some doubt; see the notes after the results.", "values": {"surface_energy_J_per_m2": 0.89, "work_function_eV": 3.3, "tensile_surface_stress_averaged_over_directions_N_per_m": 0.1, "outer_atoms_move_out_from_slab_middle_A": {"Y": -0.2, "Te": -0.06}}, "structure": {"cell": {"a": 21.718, "b": 4.01, "c": 11.499}, "sites": [["Y", "4c", 0.0045, 0.25, 0.1161], ["Y", "4c", 0.1096, 0.25, 0.8023], ["Y", "4c", 0.1525, 0.25, 0.5266], ["Y", "4c", 0.2645, 0.25, 0.2379], ["Y", "4c", 0.3569, 0.25, 0.5602], ["Y", "4c", 0.4766, 0.25, 0.8814], ["Rh", "4c", 0.4271, 0.25, 0.1333], ["Te", "4c", 0.1247, 0.25, 0.2634], ["Te", "4c", 0.2383, 0.25, 0.9545]], "relaxed_in": "r²SCAN+rVV10", "starting_structure": "a calculated one from the Materials Project", "slab": {"atoms": 36, "thickness_A": 21.7, "surface_cell": {"a": 4.01, "b": 11.5, "gamma": 90.0}}}, "ground_state": {"method": "r²SCAN+rVV10", "program": "dft", "energy_above_hull_meV_per_atom": 4, "magnetic_order": "ferromagnetic", "kind_of_order_is_decided_in_this_method": false}, "notes_on_the_results": {"notes": ["The remaining notes are on the crystal's structure and ground state.", "Learned potentials relaxed some other structures of this formula and put them higher, and DFT didn't calculate them, so one may still be lower.", "The magnetic order is undecided, since a rougher run with opposed spins, which are slight within the atomic spheres, ended near or below parallel spins and wasn't followed up. DFT often gives a metal weak moments that the real one lacks, so this one's may not be real."]}, "run_times": {"this_property": ["The learned potential PET-OMat, first guess at the structure, which DFT may not use (36 atoms): 16 s on 4 vCPUs (AMD EPYC).", "The learned potential PET-OMat, screening and relaxations of candidate slabs, 4 runs: from 1.7 min (at most 96 atoms, 1 face) to 4.3 min (at most 109 atoms, 6 faces) on 16 vCPUs, summing to 10 min.", "r²SCAN+rVV10 relaxation in a fixed cell, 4 runs (spin-polarised, cell with vacuum): from 4.5 min (36 atoms, 18 k-points, 6 steps) to 21 min (72 atoms, 18 k-points, 8 steps) on 16 vCPUs (AMD EPYC), summing to 49 min.", "r²SCAN+rVV10 single point, 7 runs (spin-polarised): from 4.2 min (36 atoms, 42 k-points, cell with vacuum) to 25 min (72 atoms, 42 k-points, cell with vacuum) on 16 vCPUs, summing to 77 min.", "Together these used 36 vCPU-hours.", "These runs were for 4 cuts of its faces together."]}}